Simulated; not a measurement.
{"formula": "Y3CoGa5", "space_group": "P-62m", "property": "orbital make-up of the electronic states", "method": {"name": "r²SCAN, with Löwdin's projections of the states", "program": "our DFT code", "known_error": "In our tests on 61 crystals, our DFT code and VASP agreed within 0.05 eV on a centre and 1 point on a share nine times in ten, but another choice of orbitals often changes a share by 10 to 60% of itself, and typically moves a centre by 0.1 eV, or by 0.3 for an early metal's d and 0.7 for a metal's p."}, "notes": ["Our DFT code projects the states on free atoms' orbitals, made orthogonal by Löwdin's method, and our own script averages over energy, so counts and shares are approximate.", "A shell's centre is the mean energy of the middle 80% of its filled states, over all its element's atoms, and its marks are the means around their 10% and 90% points. Its count includes its share of the bonds, so a formally empty shell has one too.", "Energies are from the Fermi level, and states are counted down to −12 eV, or −17 for Y 4d, Ga 4s and Ga 4p. A shell may have gaps between its marks, so its centre is a mean and needn't be a level. Weight in a distant band can pull a mark far out, and the centre too.", "Densities of states are of both spins, and are converged to about 5%, except beside narrow peaks and in dips. Those at the Fermi level are averaged over about 0.1 eV, so beside a steep edge they take in its tail.", "The rest of the states lies in shells that aren't named, such as most elements' outer s, or in no orbital, as between the atoms. Most metals' empty p shells aren't projected on, so their neighbours' counts and shares take in part of that weight.", "The d shell of Y is wide enough to take in part of the neighbours' states, so its weight in the filled states and at the Fermi level can be too high.", "The remaining notes are on the crystal's structure and ground state.", "r²SCAN puts the magnetic metals Cr, Fe and Co too low in energy beside many of their compounds, so one that has been made can seem unstable, most of all where that element is among its competing phases."], "values": {"filled_shells": {"Y 4d": {"electrons_per_atom": 2.1, "centre_eV": -2.09, "lower_mark_eV": -6.4, "upper_mark_eV": -0.4}, "Co 3d": {"electrons_per_atom": 8.0, "centre_eV": -1.14, "lower_mark_eV": -2.2, "upper_mark_eV": -0.5}, "Ga 4s": {"electrons_per_atom": 1.0, "centre_eV": -6.48, "lower_mark_eV": -9.0, "upper_mark_eV": -2.8}, "Ga 4p": {"electrons_per_atom": 2.3, "centre_eV": -2.58, "lower_mark_eV": -6.9, "upper_mark_eV": -0.6}}, "states_at_the_fermi_level_per_eV_per_atom": 0.33, "mean_states_per_eV_per_atom_in_ranges_from_the_fermi_level": {"−1.5 to 0 eV": 0.97, "−0.3 to 0 eV": 0.48, "0 to 0.3 eV": 0.27, "0 to 1.5 eV": 0.35}, "shares_at_the_fermi_level_percent": {"Y 4d": 36, "Ga 4p": 34, "Co 3d": 22, "Ga 4s": 3, "the rest": 5}, "states_at_the_fermi_level_per_eV_per_atom_of_its_element": {"Y 4d": 0.36, "Co 3d": 0.65, "Ga 4s": 0.018, "Ga 4p": 0.2}}, "structure": {"cell": {"a": 6.864, "c": 4.216}, "sites": [["Y", "3f", 0.4002, 0, 0], ["Co", "1a", 0, 0, 0], ["Ga", "2d", "1/3", "2/3", 0.5], ["Ga", "3g", 0.7698, 0, 0.5]], "relaxed_in": "r²SCAN", "starting_structure": "a calculated one from the Open Quantum Materials Database"}, "ground_state": {"method": "r²SCAN", "program": "our DFT code", "energy_above_hull_meV_per_atom": 26, "magnetic_order": "none"}, "notes_on_the_results": {"notes": ["Within 1.5 eV of the Fermi level the density of states, per eV and atom and averaged over about 0.1 eV, is highest (1.74) at −0.90 eV. It stays above half of that from −1.08 to −0.43 eV. Within 1.5 eV of the Fermi level it is lowest (0.25) at +0.35 eV."]}, "run_times": {"this_property": ["Our DFT code, r²SCAN single point with density of states (9 atoms, 324 k-points, 1,936-point k-mesh for the density of states): 24 s on 16 vCPUs (AMD EPYC)."]}}